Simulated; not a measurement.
{"formula": "ZnS", "space_group": "F-43m", "property": "a dopant's or impurity's charge states, levels and formation energy", "of": {"defect": "Ba on Zn's site"}, "series": ["Guests on Zn's site in ZnS (F-43m)", "Ba on Zn's site in different crystals"], "results": {"r²SCAN": {"method": {"name": "r²SCAN supercell at one k-point, searched from several starting structures in PBEsol, corrected for its size, and set against HSE06's band edges, with the energies of the states that are stable or nearly so from a larger supercell of 128 atoms", "program": "VASP 6.6.1 for the supercells and the alignment of the band edges, and our DFT code for the host's permittivities, gap in HSE06 and competing phases, with our own scripts for the search, the relaxations and the size correction", "known_error": "As it's run here, against 16 measured levels of s and p elements on a site (12 in Si or Ge), this method was 0.09 eV off on average, or 7% of the gap (34% at worst), where guessing mid-gap is 31% off. That passed our mark. It gave no value for 2 more. The tests of the method as it's run here weren't blind: the calculation, and our rules for which values count, were refined after results on those cases had been seen, though nothing was fitted to them. Formation energies were checked only for 8 interstitial 3d metals in Si, and were 0.43 eV (16%) from measured ones on average, and mostly too low.", "formation_energies": "They are VASP's, all raised by 0.02 eV, which is our DFT code's difference from it on single points at a charge of 0, each with its own elements. That is because VASP's PAW files here are lighter."}, "values": {"host_band_gap_in_HSE06_eV": 3.38, "stable_charges": [2, 1, 0], "transition_levels": [{"charges": "+2/+1", "above_valence_band_eV": 0.07, "below_conduction_band_eV": 3.31}, {"charges": "+1/0", "above_valence_band_eV": 0.35, "below_conduction_band_eV": 3.03}], "formation_energy_with_fermi_level_at_valence_band_top_eV": {"+2": 2.07, "+1": 2.14, "0": 2.49}, "formation_energy_with_fermi_level_in_mid_gap_eV": 2.49, "growth_for_these_energies": {"favours_the_defect": "most", "chemical_potentials_from_elements_at_0_K_eV": {"Ba": -4.76, "Zn": -1.85}, "in_equilibrium_with": ["solid Ba₂ZnS₃ from the Materials Project"]}, "unpaired_electrons": {"+2": 0, "+1": 1, "0": 0}}, "bader_charges": {"method": "Bader's partition of r²SCAN's density in our DFT code, on VASP's structures and spins, in units of e. They are usually much smaller than formal charges.", "by_the_cell's_charge": {"+2": {"guest": 1.47, "atom_that_it_replaces": 0.97, "nearest_neighbours": [{"element": "Zn", "count": 4, "mean_charge": 0.95, "in_the_perfect_crystal": 0.97}, {"element": "S", "count": 6, "mean_charge": -0.94, "in_the_perfect_crystal": -0.97}]}, "+1": {"guest": 1.43, "atom_that_it_replaces": 0.97, "nearest_neighbours": [{"element": "S", "count": 4, "mean_charge": -0.97, "in_the_perfect_crystal": -0.97}]}, "0": {"guest": 1.4, "atom_that_it_replaces": 0.97, "nearest_neighbours": [{"element": "S", "count": 4, "mean_charge": -1.06, "in_the_perfect_crystal": -0.97}]}}}, "second_code": {"method": "Our DFT code repeated the stable states in r²SCAN as single points on VASP's structures and spins, with its own PAW files and its own energies of the elements. It then searched each for a lower electronic state, with the spin free and the atoms held. The structures, the band edges, any change in a larger supercell and any hydrogen-like estimate are taken from the first calculation, so those aren't checked.", "levels_above_valence_band": {"(+2/+1)": {"VASP_eV": 0.07, "dft_eV": 0.06, "difference_as_percent_of_the_gap": -0.2}, "(+1/0)": {"VASP_eV": 0.35, "dft_eV": 0.34, "difference_as_percent_of_the_gap": -0.1}}, "formation_energy_from_the_elements_in_mid_gap": {"VASP_eV": -0.44, "dft_eV": -0.42, "difference_as_percent": 4.3}, "search_by_charge": {"+2": "It found no state more than 0.05 eV lower.", "+1": "It found no state more than 0.05 eV lower.", "0": "It found no state more than 0.05 eV lower."}}}, "HSE06": {"method": {"name": "HSE06 supercell at one k-point, with the atoms relaxed from where r²SCAN left them after a search in PBEsol, and corrected for its size, with r²SCAN's changes of energy in a larger supercell of 128 atoms", "program": "Our DFT code, after the semilocal runs in VASP 6.6.1, with our own scripts for the search, the relaxations and the size correction", "known_error": "As it's run here, against 18 measured levels of s and p elements on a site (13 in Si or Ge), this method was 0.08 eV off on average, or 9% of the gap (36% at worst), and mostly too high, where guessing mid-gap is 32% off. That passed our mark. The tests of the method as it's run here weren't blind: the calculation, and our rules for which values count, were refined after results on those cases had been seen, though nothing was fitted to them."}, "values": {"host_band_gap_eV": 3.38, "stable_charges": [2, 1, 0], "transition_levels": [{"charges": "+2/+1", "above_valence_band_eV": 0.2, "below_conduction_band_eV": 3.18}, {"charges": "+1/0", "above_valence_band_eV": 0.22, "below_conduction_band_eV": 3.16}]}}, "DD-RSH-CAM": {"method": {"name": "DD-RSH-CAM supercell at one k-point, with the atoms relaxed from where r²SCAN left them after a search in PBEsol, and corrected for its size, with r²SCAN's changes of energy in a larger supercell of 128 atoms", "program": "Our DFT code, after the semilocal runs in VASP 6.6.1, with our own scripts for the search, the relaxations and the size correction", "known_error": "As it's run here, against 16 measured levels of s and p elements on a site (13 in Si or Ge), this method was 0.10 eV off on average, or 10% of the gap (42% at worst), and mostly too high, where guessing mid-gap is 31% off. That passed our mark. It gave no value for 2 more. The tests of the method as it's run here weren't blind: the calculation, and our rules for which values count, were refined after results on those cases had been seen, though nothing was fitted to them."}, "values": {"host_band_gap_eV": 4.09, "stable_charges": [2, 1, 0], "transition_levels": [{"charges": "+2/+1", "above_valence_band_eV": 0.61, "below_conduction_band_eV": 3.49}, {"charges": "+1/0", "above_valence_band_eV": 0.69, "below_conduction_band_eV": 3.4}]}}}, "agreement": "The functionals r²SCAN, HSE06 and DD-RSH-CAM agree that this defect can turn positive (a donor level), and that it is stable at a charge of +2, +1 and 0. A level counts here however deep it is, and needn't dope the crystal. Of the levels that can be compared, (+2/+1) differs most: r²SCAN, HSE06 and DD-RSH-CAM put it 2%, 6% and 15% of the way up their gaps, and differ by 13% of the gap. These results aren't independent: the hybrids start from r²SCAN's structures and spins, or from each other's, and try no other charge, and r²SCAN takes HSE06's band edges.", "formation_energy_from_the_elements_in_mid_gap": {"about": "The guest comes from its element at 0 K, and any atom that it replaces returns to its own, so no compound limits their chemical potentials. The Fermi level is in the middle of HSE06's gap, and each method has its own lowest charge there. The elements have r²SCAN's structures and magnetic orders in each method, but for weak moments and moves worth under 0.05 eV, and any change that r²SCAN found in a larger supercell is added in each. Unless it's noted otherwise, the r²SCAN and rev-vdW-DF2 values are VASP's, shifted by our DFT code's difference from it on single points in r²SCAN. The HSE06 value comes from the same code and supercells as its levels, with no dispersion forces. The rev-vdW-DF2 value comes from single points in VASP on r²SCAN's structures and spins, at each charge within 0.5 eV of the lowest in r²SCAN. HSE06's and rev-vdW-DF2's formation energies haven't been checked against measurements.", "r²SCAN": {"program": "VASP, shifted towards our DFT code", "charge": 0, "energy_eV": -0.42}, "HSE06": {"program": "our DFT code", "charge": 0, "energy_eV": -0.17, "by_charge_with_fermi_level_at_valence_band_top_eV": {"+2": -0.59, "+1": -0.39, "0": -0.17}}, "rev-vdW-DF2": {"program": "VASP, shifted towards our DFT code", "charge": 0, "energy_eV": -0.41}, "agreement": {"on_the_sign": "they agree", "spread_eV": 0.25, "spread_as_percent_of_the_mean_size": 75}}, "explaining_quantities": {"about": "These are for the first supercell, and the charges that came out stable, except those whose energy is only an estimate. Each functional relaxes from the last one's structure, and stops once it's predicted to gain under 8 meV more (16 in r²SCAN, after its first step), so distances may be a few hundredths of an Å off its own minimum, or still the last one's. One k-point can split bonds that should be equal, by as much as 6% for a soft centre in a narrow gap, and so a splitting of that size doesn't show a real distortion. A guest's move off its site may be false too. Orbitals are Kohn–Sham ones at the supercell's one k-point, which misses the band edges, and count from that functional's own valence-band top with no correction for the cell's charge, so they aren't transition levels. The nearest atoms needn't all be bonded.", "host_band_edges_on_r²SCAN's_structure_with_the_mean_potentials_aligned": {"r²SCAN": {"valence_band_top_eV": 0.0, "conduction_band_bottom_eV": 2.7}, "HSE06": {"valence_band_top_eV": -0.45, "conduction_band_bottom_eV": 2.92}}, "host_static_permittivity_in_r²SCAN_principal_values": [8.5, 8.5, 8.5], "r²SCAN": {"moments_and_shares": "within VASP's atomic spheres", "nearest_atoms_of_the_replaced_atom_Å": {"S": [2.33, 2.33, 2.34, 2.34]}, "by_charge": {"+2": {"nearest_atoms_Å": {"S": [2.94, 2.97, 2.97, 2.98, 3.34, 3.34], "Zn": [3.45, 3.45, 3.5, 3.51]}, "guest_off_its_site_Å": 1.03, "largest_move_of_a_host_atom_Å": 1.25, "the_cell's_moment_μB": 0, "highest_filled_orbital": {"eV": -0.16, "percent_on_the_guest": 0}, "lowest_empty_orbital": {"eV": 2.11, "percent_on_the_guest": 7}}, "+1": {"no_atom_moved_in_this_functional": true, "nearest_atoms_Å": {"S": [2.8, 2.8, 2.9, 2.94], "Zn": [3.43, 3.44]}, "guest_off_its_site_Å": 0.87, "largest_move_of_a_host_atom_Å": 0.84, "the_cell's_moment_μB": 1, "moment_on_the_guest_μB": 0.03, "highest_filled_orbital": {"eV": -0.01, "percent_on_the_guest": 3}, "lowest_empty_orbital": {"eV": 0.6, "percent_on_the_guest": 6}}, "0": {"nearest_atoms_Å": {"S": [2.78, 2.8, 2.82, 2.93]}, "guest_off_its_site_Å": 0.49, "largest_move_of_a_host_atom_Å": 0.71, "the_cell's_moment_μB": 0, "highest_filled_orbital": {"eV": 0.25, "percent_on_the_guest": 6}, "lowest_empty_orbital": {"eV": 3.57, "percent_on_the_guest": 0}}}}, "HSE06": {"moments_and_shares": "Hirshfeld's and Voronoi's, in our DFT code", "nearest_atoms_of_the_replaced_atom_Å": {"S": [2.33, 2.33, 2.34, 2.34]}, "by_charge": {"+2": {"nearest_atoms_Å": {"S": [2.91, 2.95, 2.97, 2.97, 3.29, 3.29], "Zn": [3.42, 3.43, 3.48, 3.48]}, "guest_off_its_site_Å": 1.08, "largest_move_of_a_host_atom_Å": 1.24, "the_cell's_moment_μB": 0, "highest_filled_orbital": {"eV": -0.2, "percent_on_the_guest": 0}, "lowest_empty_orbital": {"eV": 3.04, "percent_on_the_guest": 9}}, "+1": {"nearest_atoms_Å": {"S": [2.8, 2.81, 2.92, 2.95, 3.44], "Zn": [3.43, 3.44, 3.5, 3.5]}, "guest_off_its_site_Å": 0.93, "largest_move_of_a_host_atom_Å": 0.86, "the_cell's_moment_μB": 1, "moment_on_the_guest_μB": 0.07, "highest_filled_orbital": {"eV": 0.09, "percent_on_the_guest": 4}, "lowest_empty_orbital": {"eV": 1.43, "percent_on_the_guest": 7}}, "0": {"nearest_atoms_Å": {"S": [2.77, 2.78, 2.81, 2.89]}, "guest_off_its_site_Å": 0.48, "largest_move_of_a_host_atom_Å": 0.68, "the_cell's_moment_μB": 0, "highest_filled_orbital": {"eV": 0.23, "percent_on_the_guest": 7}, "lowest_empty_orbital": {"eV": 4.29, "percent_on_the_guest": 2}}}}, "DD-RSH-CAM": {"moments_and_shares": "Hirshfeld's and Voronoi's, in our DFT code", "nearest_atoms_of_the_replaced_atom_Å": {"S": [2.33, 2.33, 2.34, 2.34]}, "by_charge": {"+2": {"nearest_atoms_Å": {"S": [2.9, 2.9, 2.91, 2.97, 3.29, 3.29], "Zn": [3.45, 3.46, 3.49, 3.5]}, "guest_off_its_site_Å": 1.06, "largest_move_of_a_host_atom_Å": 1.24, "the_cell's_moment_μB": 0, "highest_filled_orbital": {"eV": -0.2, "percent_on_the_guest": 0}, "lowest_empty_orbital": {"eV": 3.75, "percent_on_the_guest": 10}}, "+1": {"nearest_atoms_Å": {"S": [2.81, 2.81, 2.88, 2.9, 3.4, 3.45], "Zn": [3.44, 3.44, 3.48, 3.49]}, "guest_off_its_site_Å": 0.96, "largest_move_of_a_host_atom_Å": 0.88, "the_cell's_moment_μB": 1, "moment_on_the_guest_μB": 0.07, "highest_filled_orbital": {"eV": 0.17, "percent_on_the_guest": 5}, "lowest_empty_orbital": {"eV": 2.17, "percent_on_the_guest": 7}}, "0": {"nearest_atoms_Å": {"S": [2.76, 2.77, 2.81, 2.86]}, "guest_off_its_site_Å": 0.54, "largest_move_of_a_host_atom_Å": 0.69, "the_cell's_moment_μB": 0, "highest_filled_orbital": {"eV": 0.34, "percent_on_the_guest": 7}, "lowest_empty_orbital": {"eV": 5.04, "percent_on_the_guest": 2}}}}}, "structure": {"host": {"relaxed_in": "r²SCAN", "relaxed_by": "our DFT code", "cell": {"a": 5.39}, "sites": [["Zn", "4a", 0, 0, 0], ["S", "4c", 0.25, 0.25, 0.25]], "starting_structure": "a measured one from the Crystallography Open Database"}, "defect_in_r²SCAN": {"supercell_vectors_Å": [[-8.085, 0.0, 8.085], [0.0, 8.085, 8.085], [-8.085, 8.085, 0.0]], "the_16_nearest_atoms_from_the_guest_by_charge_Å": {"+2": [["S", -2.05, -0.55, 2.04], ["S", -1.47, 2.3, -1.19], ["S", 1.18, 2.3, 1.46], ["S", 2.06, -0.59, -2.07], ["S", 1.16, -2.8, 1.41], ["S", -1.41, -2.8, -1.16], ["Zn", 2.91, -1.85, 0.13], ["Zn", -0.14, -1.84, -2.92], ["Zn", -0.25, -1.7, 3.05], ["Zn", -3.07, -1.69, 0.23], ["Zn", 2.52, 1.04, 2.83], ["Zn", -2.84, 1.04, -2.52], ["Zn", 2.61, 1.62, -2.62], ["S", 3.91, -0.29, 1.44], ["S", -1.45, -0.28, -3.91], ["Zn", -2.85, 1.38, 2.84]], "+1": [["S", -1.96, -0.84, 1.81], ["S", 1.82, -0.83, -1.96], ["S", 1.31, 2.23, 1.3], ["S", -1.41, 2.16, -1.41], ["Zn", -0.13, -1.94, 2.83], ["Zn", 2.83, -1.94, -0.14], ["S", 1.23, -3.05, 1.22], ["Zn", -2.96, -1.91, -0.03], ["Zn", -0.02, -1.91, -2.96], ["S", -1.38, -3.04, -1.38], ["Zn", 2.62, 0.88, 2.62], ["Zn", -2.75, 0.87, -2.75], ["Zn", -2.88, 1.06, 2.73], ["Zn", 2.73, 1.06, -2.88], ["S", 1.24, -0.48, 3.96], ["S", 3.97, -0.48, 1.24]], "0": [["S", -1.87, -1.27, 1.61], ["S", 1.62, -1.3, -1.88], ["S", 1.4, 1.99, 1.42], ["S", -1.58, 1.9, -1.56], ["Zn", 2.68, -2.36, -0.14], ["Zn", -0.16, -2.34, 2.7], ["Zn", 2.61, 0.47, 2.63], ["Zn", -0.13, -2.34, -2.92], ["Zn", -2.94, -2.33, -0.11], ["Zn", 2.63, 0.48, -2.88], ["Zn", -2.89, 0.49, 2.64], ["S", 1.2, -3.56, 1.22], ["Zn", -2.84, 0.45, -2.82], ["Zn", 2.56, 3.18, -0.14], ["Zn", -0.16, 3.17, 2.58], ["S", -1.48, -3.56, -1.45]]}}}, "notes": {"on all the methods": ["Charges from +2 to −2 were calculated, in a supercell of 54 atoms whose images lie 11.4 Å apart. There, at one mean-value k-point, away from Γ, VASP relaxed 48 defect structures with PBEsol, and then, with r²SCAN, the best at each charge that the defect held. A relaxation stops, often at its first step in the second functional, once it is predicted to gain under 4 meV more in the first or 8 meV in the second (16 after its first step), and that gain is counted. One that runs out of steps may have up to 50 meV left. The size correction (after Kumagai and Oba) uses a static permittivity of 8.5. Of the structures in PBEsol, 28 began from random distortions, at charges of +2, +1 and 0, and one of these came to no usable end. Where PBEsol left other forms near the best there, the lowest few were relaxed in r²SCAN too. Last, three in PBEsol began from the best structure of a nearby charge. That stage found no clearly lower state that is counted. Since the first supercell's size can decide between close structures, two more of them, at charges of +1 and 0, were relaxed in r²SCAN in a larger one too. No clearly lower state came of that.", "An electron that might trap itself beside it wasn't sought.", "This Ba has no valence electron left to give once the defect's charge is 0, so at +2 the further holes are on the host's atoms.", "Only the nearest neighbours are listed, so longer bonds may be left out.", "Every value leaves out spin–orbit coupling, which in r²SCAN narrows the host's gap by 0.02 eV (1%).", "The host was relaxed with its symmetry kept. On a coarser k-mesh that both codes took, VASP's gap with the supercell's PAW files differs from our DFT code's in HSE06 by −0.023 eV (−0.7%), and in DD-RSH-CAM by −0.018 eV (−0.4%).", "DD-RSH-CAM's share of exact exchange comes from the electronic permittivity in r²SCAN, and wasn't made self-consistent. Fitted to the screening in the random-phase approximation on r²SCAN's bands, its inverse range is 1.30 Å⁻¹.", "The search can still miss a lower structure. In 91 settled defects of a random sample, twelve further random starting structures at each charge that they held lowered the least energy at some Fermi level by over 0.1 eV in 11, in r²SCAN's first supercell. The median of those falls was 0.4 eV (17% of the gap), and the largest 1.9 eV. Counting unstable charges too, 27 of 424 states fell by over 0.1 eV. This record's values include no such further random structures.", "To scale any error here, 0.1 eV is 3% of this crystal's gap in HSE06. The tests and other runs of ours that the methods' notes cite mostly used earlier builds of the programs."], "on r²SCAN": ["Aligned by the mean electrostatic potential, HSE06's valence-band top lies 0.45 eV below r²SCAN's, and its conduction-band bottom 0.22 eV above r²SCAN's, whose gap is 2.70 eV with the supercell's settings. Unless it is said below, a deep level stays put while those edges move, so its depth changes by that edge's shift.", "With r²SCAN, VASP also relaxed the states that are stable or nearly so in a larger supercell, of 128 atoms whose images lie 15.2 Å apart, and corrected them likewise. That changed their energies by +0.36 eV at +2, +0.02 eV at +1, +0.15 eV at +1 with the hole trapped and −0.32 eV at 0. The results include those changes, while the structures are the first cell's. Any other charge takes the change of the nearest one that was repeated without a trapped carrier. Counting from the valence-band top, the first cell alone gave (+2/+1) unsettled at 0.33 eV; (+1/0) at 0.77 eV. A still larger cell might move (+2/+1), (+1/0) and the formation energy by up to as much again, either way.", "At a charge of 0, it has 4 S at 2.78 to 2.93 Å, where Zn had 4 S at 2.33 Å, and lies 0.5 Å off the site, and 2 S atoms have moved 0.7 Å away from the defect's site. At a charge of +1, with one unpaired electron and 80% of the atoms' spin on three S, it has 4 S at 2.80 to 2.94 Å, where Zn had 4 S at 2.33 Å, and lies 0.9 Å off the site, and 2 S atoms have moved 0.8 Å away from the defect's site. At a charge of +2, it has 6 S at 2.94 to 3.34 Å and 4 Zn at 3.45 to 3.51 Å, where Zn had 4 S at 2.33 Å, and lies 1.0 Å off the site, and one S atom has moved 1.3 Å away from the defect's site, and two S have formed a bond of 2.16 Å.", "At a charge of +1 the defect can capture an electron from the conduction-band bottom, which frees 3.03 eV. Its luminescence isn't settled, since its relaxation energy depends too much on the supercell. The atoms then move, by 6.6 amu^½ Å in mass-weighted distance. Any error in HSE06's gap passes into these energies.", "That near the valence-band top, and at so high a charge, (+2/+1) may not lie in the gap at all, given the error of the correction for the cell's size.", "The supercell's shape and volume were held, and the strain around this Ba reaches its images, so the formation energies may be too high or too low.", "The level (+2/+1) lies inside r²SCAN's own valence band, and would leave the gap if it moved with that edge to HSE06's. The level (+1/0) lies inside r²SCAN's own valence band, and would leave the gap if it moved with that edge to HSE06's. HSE06 often makes so wide a gap too narrow, by a few tenths of an eV or, in the widest, by over 2 eV, so levels may lie further from one edge or both than is given, and one just inside the true gap may be missed. The edges' error also passes into the formation energies of charged states, and of those with a shallow or localised carrier.", "The chemical potentials rest on energies at 0 K in r²SCAN, by our DFT code, of the elements, the host and any competing phases, each relaxed within its symmetry and searched for lower magnetic states in small cells. Those phases were picked from lists of known and predicted crystals by earlier calculations and learned potentials' estimates, so one may have been missed. Unmeasured cells that seem to be only the host with a little of the guest weren't counted.", "The formation energy depends only on the difference between the two chemical potentials, and other pairs may give the same."], "on HSE06": ["Our DFT code then relaxed the perfect cell and four of the defect's structures in HSE06, on the same lattice. The perfect cell's atoms hardly moved. The valence-band top is the perfect cell's highest level, moved by HSE06's step from its k-point to the true top, and the gap of 3.4 eV is HSE06's by our DFT code.", "At each structure's end our DFT code searched for a lower electronic state, with the net spin free. The atoms were held in that search, so it can miss a state that is lower only once they have moved. For the states that count it found none more than 0.03 eV lower.", "With r²SCAN, VASP also relaxed the states that are stable or nearly so in a larger supercell, of 128 atoms whose images lie 15.2 Å apart, and corrected them likewise. That changed their energies by +0.36 eV at +2, +0.02 eV at +1 and −0.32 eV at 0. HSE06 wasn't run in that cell, and its energies at those charges are given the same changes. A still larger cell might move a level by up to as much again, either way. Any other charge takes the change of the nearest one that was repeated without a trapped carrier. Where its own hole is spread and not trapped, that state takes the change of the one without it.", "As the Fermi level rises through the gap, the defect's charge goes from +2 to +1, then 0. (+2/+1) lies 0.20 eV above the valence-band top and 3.18 eV below the conduction-band bottom. (+1/0) lies 0.22 eV above the valence-band top and 3.16 eV below the conduction-band bottom. No negative state was found to be stable in the gap.", "Counting from the valence-band top, the study from r²SCAN's energies, in the same gap, has (+2/+1) at 0.07 eV; (+1/0) at 0.35 eV.", "At a charge of 0, it has 4 S at 2.77 to 2.89 Å, where Zn had 4 S at 2.33 Å, and lies 0.5 Å off the site. At a charge of +1, with one unpaired electron and 80% of the atoms' spin on three S, it has 4 S at 2.80 to 2.95 Å, where Zn had 4 S at 2.33 Å, and lies 0.9 Å off the site, and 2 S atoms have moved 0.9 Å away from the defect's site. At a charge of +2, it has 6 S at 2.91 to 3.29 Å and 4 Zn at 3.42 to 3.48 Å, where Zn had 4 S at 2.33 Å, and lies 1.1 Å off the site, and one S atom has moved 1.2 Å away from the defect's site, and two S have formed a bond of 2.13 Å.", "The defect's own relaxation in HSE06 gained 0.03 eV at +2, 0.02 eV at +1 and 0.03 eV at 0.", "At a charge of +1 the defect can capture an electron from the conduction-band bottom, which frees 3.16 eV. Its luminescence isn't settled, since its relaxation energy depends too much on the supercell. The atoms then move, by 7.8 amu^½ Å in mass-weighted distance. Any error in HSE06's gap passes into these energies.", "That near the valence-band top, and at so high a charge, (+2/+1) may not lie in the gap at all, given the error of the correction for the cell's size.", "The charge +1 is stable by only 0.01 eV, which is within this method's error, so it may not be stable at all. HSE06 often makes so wide a gap too narrow, by a few tenths of an eV or, in the widest, by over 2 eV, so levels may lie further from one edge or both than is given, and one just inside the true gap may be missed."], "on DD-RSH-CAM": ["Our DFT code then relaxed the perfect cell and four of the defect's structures in DD-RSH-CAM, on the same lattice. The perfect cell's atoms hardly moved. The valence-band top is the perfect cell's highest level, moved by DD-RSH-CAM's step from its k-point to the true top, and the gap of 4.1 eV is DD-RSH-CAM's by our DFT code. DD-RSH-CAM's share of exact exchange falls from 100% at short range to 18% at long range, which is the inverse of the crystal's electronic permittivity, and is half way between at 0.4 Å.", "At each structure's end our DFT code searched for a lower electronic state, with the net spin free. The atoms were held in that search, so it can miss a state that is lower only once they have moved. For the states that count it found none more than 0.03 eV lower.", "With r²SCAN, VASP also relaxed the states that are stable or nearly so in a larger supercell, of 128 atoms whose images lie 15.2 Å apart, and corrected them likewise. That changed their energies by +0.36 eV at +2, +0.02 eV at +1 and −0.32 eV at 0. DD-RSH-CAM wasn't run in that cell, and its energies at those charges are given the same changes. A still larger cell might move a level by up to as much again, either way. Any other charge takes the change of the nearest one that was repeated without a trapped carrier. Where its own hole is spread and not trapped, that state takes the change of the one without it.", "As the Fermi level rises through the gap, the defect's charge goes from +2 to +1, then 0. (+2/+1) lies 0.61 eV above the valence-band top and 3.49 eV below the conduction-band bottom. (+1/0) lies 0.69 eV above the valence-band top and 3.40 eV below the conduction-band bottom. No negative state was found to be stable in the gap.", "Counting from the valence-band top, the study from r²SCAN's energies, in HSE06's gap of 3.4 eV, has (+2/+1) at 0.07 eV; (+1/0) at 0.35 eV. That puts (+2/+1) 3.31 eV and (+1/0) 3.03 eV below HSE06's conduction-band bottom.", "At a charge of 0, it has 4 S at 2.76 to 2.86 Å, where Zn had 4 S at 2.33 Å, and lies 0.5 Å off the site. At a charge of +1, with one unpaired electron and 83% of the atoms' spin on three S, it has 5 S at 2.81 to 3.40 Å, where Zn had 4 S at 2.33 Å, and lies 1.0 Å off the site, and 2 S atoms have moved 0.9 Å away from the defect's site. At a charge of +2, it has 6 S at 2.90 to 3.29 Å and 4 Zn at 3.45 to 3.50 Å, where Zn had 4 S at 2.33 Å, and lies 1.1 Å off the site, and one S atom has moved 1.2 Å away from the defect's site, and two S have formed a bond of 2.11 Å.", "The defect's own relaxation in DD-RSH-CAM gained 0.06 eV at +2, 0.04 eV at +1 and 0.04 eV at 0.", "At a charge of +1 the defect can capture an electron from the conduction-band bottom, which frees 3.40 eV. Its luminescence isn't settled, since its relaxation energy depends too much on the supercell. The atoms then move, by 8.3 amu^½ Å in mass-weighted distance. Any error in DD-RSH-CAM's gap passes into these energies.", "The charge +1 is stable by only 0.04 eV, which is within this method's error, so it may not be stable at all.", "The search can miss holes that are trapped on separate anions, and the hybrid was given a further start for them only where its notes say so, on one choice of atoms. So a state with several holes may lie lower than any here, by some tenths of an eV or more, which would move or add levels on the valence band's side."]}, "run_times": ["HSE06 single point, with a search for lower states, in our DFT code, 2 runs (54 atoms): 57 to 116 s each on 8 vCPUs (AMD EPYC, Intel Xeon).", "HSE06 relaxation, with a search for lower states, in our DFT code, 5 runs (54 atoms): 53 to 490 s each on 8 vCPUs (AMD EPYC, Intel Xeon).", "HSE06 band edges of the host in our DFT code (2 atoms): 4 s on 16 vCPUs (AMD EPYC).", "DD-RSH-CAM single point, with a search for lower states, in our DFT code, 2 runs (54 atoms): 71 to 165 s each on 8 vCPUs (AMD EPYC).", "DD-RSH-CAM relaxation, with a search for lower states, in our DFT code, 5 runs (54 atoms): 70 to 662 s each on 8 vCPUs (AMD EPYC, Intel Xeon).", "DD-RSH-CAM band edges of the host in our DFT code (2 atoms): 7 s on 16 vCPUs (AMD EPYC).", "HSE06 single point of a reference in our DFT code, 2 runs (1 to 2 atoms): 9 to 15 s each on 8 vCPUs (AMD EPYC).", "r²SCAN single point, with a search for lower states, in our DFT code, 4 runs (54 atoms): 30 to 119 s each on 8 vCPUs (AMD EPYC, Intel Xeon).", "r²SCAN single point of a reference in our DFT code, 2 runs (1 to 2 atoms): 3 to 6 s each on 8 vCPUs (AMD EPYC, Intel Xeon)."]}